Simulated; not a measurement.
{"formula": "MgNi2Fe3Sb(PO4)6", "space_group": "P1", "property": "relaxed structure and formation energy", "method": {"name": "r²SCAN+U (U = 2.4 eV on Ni and 2.5 eV on Fe)", "program": "dft", "known_error": "On oxides and halides with a U in our tests, it missed measured formation enthalpies by 0.03 eV per atom and volumes by 1% on average. Its competing phases and elements may have used any of our builds. Put on one zero, their energies agreed within 0.13 meV per atom in nine of ten, but about one magnetic run in fifty ended in another state."}, "notes": ["A learned potential took the relaxation's first steps, and DFT finished it. No distortion of lower symmetry was looked for, except any that an order of spins or orbitals brings, so the crystal may be unstable against one.", "The values with spin–orbit coupling rest on a further run, with no atom moved and the spins started along c. All the others leave it out.", "The hull is built from a list of measured and predicted phases of these elements, in the same method. Most of those were relaxed by a learned potential and then loosely by DFT, which in a few left the potential's cell as it was.", "The energies of the metals with a U, and of O₂, F₂ and Cl₂, each have a shift that is fitted to measured formation enthalpies.", "A label such as Ni1 counts that element's sites, in the structure's order.", "In our tests on oxides, the gap in r²SCAN with a U missed measured ones by 0.5 eV on average, and was about as often too wide as too narrow.", "r²SCAN+U can choose the wrong magnetic order, or give one to a crystal that really has none."], "caution": "Some of these results are doubtful; see the notes after them.", "values": {"formation_energy_eV_per_atom": -2.156, "energy_above_hull_meV_per_atom": 76, "band_gap_eV": 1.1, "gap_is_direct": true, "least_direct_gap_eV": 1.1, "density_g_per_cm3": 3.71, "volume_Å3_per_atom": 12.11, "magnetic_order": "ferrimagnetic", "kind_of_order_is_decided_in_this_method": false, "net_moment_μB_per_formula_unit": 1.0, "formation_energy_with_spin_orbit_eV_per_atom": -2.155, "band_gap_with_spin_orbit_eV": 1.09, "dimensions_of_bonding": 3, "is_polar": true, "nearest_neighbours_Å": {"P–O": 1.49, "Fe–O": 1.92, "Sb–O": 1.93, "Mg–O": 2.01, "Ni–O": 2.02}, "neighbours": {"Mg": "6 O at 2.01 to 2.22 Å [1 more O at 2.93 Å]", "Ni1 and Ni2": "6 O at 2.02 to 2.27 Å", "Fe1 and Fe2": "6 O at 1.95 to 2.35 Å [FeO₆ octahedron, uneven bonds, angles 69 to 108°]", "Fe3": "6 O at 1.92 to 2.05 Å [FeO₆ octahedron, angles 78 to 98°]", "Sb": "6 O at 1.93 to 1.99 Å [SbO₆ octahedron, angles 78 to 99°]", "P1, P2, P3, P4, P5 and P6": "4 O at 1.49 to 1.63 Å", "O1, O5 and O9": "1 P at 1.60 to 1.63 Å, 1 Sb at 1.97 to 1.99 Å and 1 Ni at 2.18 to 2.27 Å", "O2, O7 and O22": "1 P at 1.55 to 1.57 Å and 1 Sb at 1.93 to 1.94 Å (P–O–Sb 144 to 160°)", "O3, O8, O17 and O21": "1 P at 1.55 to 1.56 Å, 1 Ni at 2.15 to 2.23 Å, 1 Mg at 2.13 to 2.22 Å and 1 Fe at 2.17 to 2.35 Å", "O4, O10, O11, O14, O15, O18 and O23": "1 P at 1.49 to 1.51 Å and 1 Fe at 1.92 to 2.01 Å (P–O–Fe 141 to 164°)", "O6 and O19": "1 P at 1.52 to 1.53 Å, 1 Mg at 2.01 to 2.02 Å and 1 Fe at 2.18 to 2.23 Å", "O12, O13, O16, O20 and O24": "1 P at 1.52 to 1.55 Å, 1 Ni at 2.02 to 2.13 Å and 1 Fe at 2.02 to 2.25 Å"}, "shortest_distances_of_other_pairs_Å": {"Ni–Fe": 2.89, "Ni–Sb": 3.0, "Mg–Fe": 3.03, "Mg–Ni": 3.23}, "lowest_mixture_of_other_formulas": [{"formula": "Fe7(PO4)6", "space_group": "P-1", "share_of_atoms": 0.42, "formation_energy_eV_per_atom": -2.199, "structure_is_from": "the Materials Project"}, {"formula": "Ni2P2O7", "space_group": "P2_1/c", "share_of_atoms": 0.263, "formation_energy_eV_per_atom": -2.1, "structure_is_from": "the Materials Project"}, {"formula": "Mg2P2O7", "space_group": "P2_1/c", "share_of_atoms": 0.149, "formation_energy_eV_per_atom": -2.866, "structure_is_from": "the Materials Project"}, {"formula": "SbPO4", "space_group": "P2_1/m", "share_of_atoms": 0.06, "formation_energy_eV_per_atom": -2.124, "structure_is_from": "the Materials Project"}, {"formula": "NiSb2O6", "space_group": "P4_2/mnm", "share_of_atoms": 0.056, "formation_energy_eV_per_atom": -1.619, "structure_is_from": "the Materials Project"}, {"formula": "FeSb3(PO4)6", "space_group": "R3", "share_of_atoms": 0.052, "formation_energy_eV_per_atom": -2.158, "structure_is_from": "Alexandria"}], "energy_above_that_mixture_meV_per_atom": 76}, "structure": {"cell": {"a": 8.362, "b": 8.495, "c": 8.536, "alpha": 61.89, "beta": 61.95, "gamma": 62.15}, "sites": [["Mg", "1a", -0.0002, -0.0014, 0.0019], ["Ni", "1a", 0.2689, 0.8608, 0.6383], ["Ni", "1a", 0.7464, 0.3703, 0.1421], ["Fe", "1a", 0.4093, 0.0125, 0.7813], ["Fe", "1a", 0.5955, 0.2231, 0.9894], ["Fe", "1a", 0.9019, 0.4961, 0.2855], ["Sb", "1a", 0.1113, 0.7118, 0.5035], ["P", "1a", 0.0004, 0.313, 0.6865], ["P", "1a", 0.1881, 0.1062, 0.1868], ["P", "1a", 0.2979, 0.5992, 0.0984], ["P", "1a", 0.5094, 0.4085, 0.5813], ["P", "1a", 0.715, 0.8998, 0.3906], ["P", "1a", 0.8152, 0.8061, 0.8976], ["O", "1a", 0.0149, 0.7868, 0.7289], ["O", "1a", 0.0692, 0.4701, 0.6545], ["O", "1a", 0.1519, 0.1134, 0.7088], ["O", "1a", 0.1605, 0.5016, 0.1517], ["O", "1a", 0.1819, 0.9458, 0.3874], ["O", "1a", 0.1927, 0.0367, 0.049], ["O", "1a", 0.2374, 0.6754, 0.2608], ["O", "1a", 0.27, 0.7747, 0.9218], ["O", "1a", 0.3472, 0.6142, 0.5654], ["O", "1a", 0.3638, 0.1502, 0.1323], ["O", "1a", 0.4286, 0.2671, 0.6143], ["O", "1a", 0.503, 0.4703, 0.0732], ["O", "1a", 0.516, 0.9174, 0.5341], ["O", "1a", 0.5736, 0.38, 0.7315], ["O", "1a", 0.6481, 0.865, 0.8393], ["O", "1a", 0.6577, 0.4378, 0.3821], ["O", "1a", 0.7357, 0.0841, 0.2262], ["O", "1a", 0.7887, 0.7436, 0.3117], ["O", "1a", 0.8157, 0.9518, 0.9533], ["O", "1a", 0.834, 0.6087, 0.0444], ["O", "1a", 0.8558, 0.2886, 0.8882], ["O", "1a", 0.8565, 0.8539, 0.4891], ["O", "1a", 0.933, 0.3628, 0.5307], ["O", "1a", 0.9947, 0.2618, 0.2176]], "relaxed_in": "r²SCAN+U (U = 2.4 eV on Ni and 2.5 eV on Fe)", "before_relaxation": {"source": "a calculated one from the Materials Project", "space_group": "P1", "cell": {"a": 8.464, "b": 8.598, "c": 8.625, "alpha": 61.63, "beta": 61.93, "gamma": 62.01}, "sites": [["Mg", "1a", 0, 0, 0], ["Ni", "1a", 0.2707, 0.8623, 0.6358], ["Ni", "1a", 0.7443, 0.3711, 0.1421], ["Fe", "1a", 0.408, 0.0117, 0.7833], ["Fe", "1a", 0.5968, 0.2226, 0.9879], ["Fe", "1a", 0.8988, 0.4969, 0.2862], ["Sb", "1a", 0.1133, 0.7117, 0.5026], ["P", "1a", 0.0008, 0.314, 0.6854], ["P", "1a", 0.1864, 0.1084, 0.1865], ["P", "1a", 0.2985, 0.5996, 0.1006], ["P", "1a", 0.5097, 0.4073, 0.5826], ["P", "1a", 0.7131, 0.8986, 0.3906], ["P", "1a", 0.8162, 0.8061, 0.8965], ["O", "1a", 0.0159, 0.7867, 0.7285], ["O", "1a", 0.0698, 0.4693, 0.6554], ["O", "1a", 0.1519, 0.1143, 0.708], ["O", "1a", 0.1543, 0.5096, 0.1581], ["O", "1a", 0.1835, 0.947, 0.3876], ["O", "1a", 0.1901, 0.038, 0.0506], ["O", "1a", 0.2524, 0.6731, 0.2594], ["O", "1a", 0.2723, 0.7756, 0.9229], ["O", "1a", 0.3483, 0.6135, 0.5684], ["O", "1a", 0.3592, 0.1559, 0.1301], ["O", "1a", 0.428, 0.2671, 0.6176], ["O", "1a", 0.5018, 0.4664, 0.0731], ["O", "1a", 0.5158, 0.9197, 0.5366], ["O", "1a", 0.5768, 0.3773, 0.731], ["O", "1a", 0.6508, 0.8669, 0.8364], ["O", "1a", 0.6569, 0.4365, 0.3833], ["O", "1a", 0.7331, 0.0825, 0.2238], ["O", "1a", 0.7774, 0.742, 0.3175], ["O", "1a", 0.8178, 0.9497, 0.9531], ["O", "1a", 0.8336, 0.6087, 0.0444], ["O", "1a", 0.8568, 0.289, 0.8872], ["O", "1a", 0.8588, 0.8547, 0.4831], ["O", "1a", 0.9329, 0.3643, 0.5304], ["O", "1a", 0.9926, 0.2629, 0.2188]]}}, "notes_on_the_results": {"notes": ["Through its 6 O, Mg shares faces with 2 Fe, edges with 2 Ni and 1 P, and corners with 4 P. Through its 6 O, Ni1 shares faces with 1 Fe and 1 Sb, an edge with 1 Mg, and corners with 6 P. Through its 6 O, Ni2 shares faces with 2 Fe, an edge with 1 Mg, and corners with 6 P. Through their 6 O, Fe1 and Fe2 each share faces with 1 Mg and 1 Ni, and corners with 6 P. Through its 6 O, Fe3 shares a face with 1 Ni, and corners with 6 P. Through its 6 O, Sb shares a face with 1 Ni, and corners with 6 P. Through its 4 O, P1 shares an edge with 1 Mg, and corners with 2 Ni, 3 Fe and 1 Sb. Through their 4 O, P2, P3, P5 and P6 each share corners with 1 Mg, 2 Ni, 3 Fe and 1 Sb. Through its 4 O, P4 shares corners with 2 Ni, 3 Fe and 1 Sb.", "The formation energy is relative to hcp Mg, Ni's fitted energy, Fe's fitted energy, rhombohedral Sb, black P (measured enthalpies usually start from red P or else from white P, which lies higher) and O₂'s fitted energy.", "No other structure of this formula was found to lie lower.", "The magnetic order is undecided, since the lowest states are too close to rank with confidence.", "Occupations of the d shells' natural orbitals, out of 1 for each spin, with U = 2.5 eV on Fe and 2.4 eV on Ni: Ni1, majority 1.00 × 5 and minority 1.00 × 3, 0.11, 0.09; Ni2, majority 1.00 × 4, 0.99 and minority 1.00 × 3, 0.11, 0.10; Fe1, majority 1.00 × 3, 0.99 × 2 and minority 0.98, 0.10, 0.07, 0.04, 0.03; Fe2, majority 1.00 × 3, 0.99 × 2 and minority 0.99, 0.10, 0.07, 0.04, 0.03. Other sites are left out.", "The electrons with a U may settle in several states, and this is the lowest that a search found in this cell.", "The band gap is direct, at the zone-boundary point k = (0.5, 0.5, 0.5). Both edges of the gap belong to the minority spin. The valence bands are as high at the zone-boundary point k = (0, 0, 0.5), to within 0.01 eV. Here k is in the reciprocal axes of the conventional cell."]}, "run_times": {"relaxation_and_ground_state": ["The learned potential PET-OMat, first guess at the structure, which DFT may not use (37 atoms): 17 s on 4 vCPUs (AMD EPYC).", "r²SCAN+U single point, 55 runs: from 16 s (37 atoms, 3×3×3 k-mesh, light settings) to 4.2 min (74 atoms, 45 k-points, spin-polarised) on 16 vCPUs (AMD EPYC), summing to 40 min.", "r²SCAN+U search for the lowest filling of the orbitals, 2 runs (37 atoms, 8 k-points, spin-polarised, light settings): 2.5 to 9.2 min each on 4 vCPUs.", "r²SCAN+U relaxation (37 atoms, 3×3×3 k-mesh, spin-polarised, 8 steps): 1.9 min on 16 vCPUs (AMD EPYC).", "r²SCAN+U single point with band energies, 3 runs (37 atoms, spin-polarised): from 41 s (3×3×3 k-mesh, bands at 18 k-points) to 2.9 min (90 k-points, bands at 122 k-points) on 16 vCPUs (AMD EPYC), summing to 5.6 min.", "r²SCAN+U+SOC single point with band energies (37 atoms, 3×3×3 k-mesh, bands at 18 k-points): 2.4 min on 16 vCPUs (AMD EPYC).", "Together these used 14 vCPU-hours."]}}